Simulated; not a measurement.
{"formula": "BaAu2(SO4)4", "space_group": "C2/m", "property": "elastic stiffness", "method": {"name": "r²SCAN, from the stresses under strains of about 1% with the atoms relaxed, at 0 K", "program": "dft", "known_error": "In our tests of r²SCAN on semiconductors and insulators without moments, the bulk modulus was typically 6% from the measured one (167 crystals), and the shear modulus 4%, mostly too high (57)."}, "notes": ["The constants are the independent ones, in Voigt's notation, with x along a and y in the plane of a and b.", "The first three moduli are a polycrystal's, as Hill's means of Reuss's and Voigt's bounds, and they give the sound speeds and the Debye temperature. The hydrostatic bulk modulus is a single crystal's, in the limit of zero pressure. The minimum conductivity is Cahill's estimate of what vibrations alone would carry in the same solid fully disordered, at high temperature, and isn't the crystal's.", "An elastically stable crystal can still have unstable vibrations.", "The values leave out spin–orbit coupling.", "The remaining notes are on the crystal's structure and ground state.", "In our tests on compounds of Rh, Ir, Pd, Pt or Au with oxygen or a halogen, the gap in r²SCAN was typically 30 to 50% narrower than HSE06's, which may itself be too wide."], "caution": "Some of these results are doubtful; see the notes after them.", "structure": {"cell": {"a": 9.74, "b": 9.14, "c": 9.209, "beta": 112.21}, "sites": [["Ba", "2a", 0, 0, 0], ["Au", "2c", 0, 0, 0.5], ["Au", "2d", 0, 0.5, 0.5], ["S", "8j", 0.1579, 0.2494, 0.7262], ["O", "8j", 0.0208, 0.3483, 0.6634], ["O", "8j", 0.1369, 0.1637, 0.8474], ["O", "8j", 0.1583, 0.1515, 0.5909], ["O", "8j", 0.2077, 0.1662, 0.23]], "relaxed_in": "r²SCAN", "starting_structure": "a calculated one from the Materials Project"}, "values": {"bulk_modulus_GPa": 18.3, "shear_modulus_GPa": 13.6, "young_modulus_GPa": 32.7, "poisson_ratio": 0.2, "elastically_stable": true, "elastic_constants_GPa": {"C11": 20.7, "C12": 9.1, "C13": 10.0, "C22": 92.6, "C23": 22.9, "C33": 37.7, "C44": 22.3, "C55": 15.9, "C66": 9.8, "C15": 9.1, "C25": 11.8, "C35": 13.2, "C46": 7.7}, "density_g_per_cm3": 4.01, "hydrostatic_bulk_modulus_GPa": 10.6, "bulk_modulus_bounds_GPa": [10.6, 26.1], "shear_modulus_bounds_GPa": [10.4, 16.9], "universal_anisotropy_index": 4.6, "bulk_over_shear_modulus": 1.35, "young_moduli_along_x_y_z_GPa": [15.3, 77.3, 24.4], "linear_compressibilities_along_x_y_z_per_TPa": [59.1, 5.71, 29.2], "longitudinal_sound_speed_km_per_s": 3.02, "transverse_sound_speed_km_per_s": 1.84, "mean_sound_speed_km_per_s": 2.04, "debye_temperature_K": 238, "minimum_lattice_thermal_conductivity_W_per_m_K": 0.58}, "ground_state": {"method": "r²SCAN", "program": "dft", "energy_above_hull_meV_per_atom": 0, "magnetic_order": "none"}, "notes_on_the_results": {"notes": ["The crystal is so anisotropic that its polycrystal's moduli are only a rough guide."]}, "run_times": {"this_property": ["r²SCAN relaxation in a fixed cell for the elastic constants, 9 runs (23 atoms, 50 k-points): from 8 s (2 steps) to 26 s (6 steps) on 16 vCPUs (AMD EPYC), summing to 3.1 min."]}}